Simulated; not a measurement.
{"formula": "Mo2Pd3Pt", "space_group": "Pmm2", "property": "orbital make-up of the electronic states", "method": {"name": "r²SCAN, with Löwdin's projections of the states", "program": "our DFT code", "known_error": "In our tests on 61 crystals, our DFT code and VASP agreed within 0.05 eV on a centre and 1 point on a share nine times in ten, but another choice of orbitals often changes a share by 10 to 60% of itself, and typically moves a centre by 0.1 eV, or by 0.3 for an early metal's d and 0.7 for a metal's p."}, "notes": ["Our DFT code projects the states on free atoms' orbitals, made orthogonal by Löwdin's method, and our own script averages over energy, so counts and shares are approximate.", "A shell's centre is the mean energy of the middle 80% of its filled states, over all its element's atoms, and its marks are the means around their 10% and 90% points. Its count includes its share of the bonds, so a formally empty shell has one too.", "Energies are from the Fermi level, and states are counted down to −12 eV, or −17 for Mo 4d. A shell may have gaps between its marks, so its centre is a mean and needn't be a level. Weight in a distant band can pull a mark far out, and the centre too.", "Densities of states are of both spins, and are converged to about 5%, except beside narrow peaks and in dips. Those at the Fermi level are averaged over about 0.1 eV, so beside a steep edge they take in its tail.", "The rest of the states lies in shells that aren't named, such as most elements' outer s, or in no orbital, as between the atoms. Most metals' empty p shells aren't projected on, so their neighbours' counts and shares take in part of that weight.", "These states are calculated without spin–orbit coupling, which would split Pt 5d."], "structure": {"cell": {"a": 2.749, "b": 3.945, "c": 8.233}, "sites": [["Mo", "1a", 0, 0, 0], ["Mo", "1d", 0.5, 0.5, 0.4984], ["Pd", "1a", 0, 0, 0.3358], ["Pd", "1a", 0, 0, 0.6642], ["Pd", "1d", 0.5, 0.5, 0.8305], ["Pt", "1d", 0.5, 0.5, 0.1616]], "relaxed_in": "r²SCAN", "starting_structure": "a calculated one from the Open Quantum Materials Database"}, "values": {"filled_shells": {"Mo 4d": {"electrons_per_atom": 5.1, "centre_eV": -2.84, "lower_mark_eV": -5.7, "upper_mark_eV": -0.5}, "Pd 4d": {"electrons_per_atom": 9.2, "centre_eV": -3.63, "lower_mark_eV": -5.6, "upper_mark_eV": -1.6}, "Pt 5d": {"electrons_per_atom": 8.8, "centre_eV": -4.08, "lower_mark_eV": -6.1, "upper_mark_eV": -1.6}}, "states_at_the_fermi_level_per_eV_per_atom": 0.66, "mean_states_per_eV_per_atom_in_ranges_from_the_fermi_level": {"−1.5 to 0 eV": 0.76, "−0.3 to 0 eV": 0.65, "0 to 0.3 eV": 0.61, "0 to 1.5 eV": 0.92}, "shares_at_the_fermi_level_percent": {"Mo 4d": 55, "Pd 4d": 24, "Pt 5d": 9, "the rest": 11}, "states_at_the_fermi_level_per_eV_per_atom_of_its_element": {"Mo 4d": 1.1, "Pd 4d": 0.32, "Pt 5d": 0.36}}, "ground_state": {"method": "r²SCAN", "program": "our DFT code", "energy_above_hull_meV_per_atom": 3, "magnetic_order": "none"}, "notes_on_the_results": {"notes": ["Within 1.5 eV of the Fermi level the density of states, per eV and atom and averaged over about 0.1 eV, is highest (1.30) at +0.95 eV. Within 1.5 eV of the Fermi level it is lowest (0.53) at +0.40 eV."]}, "run_times": {"this_property": ["Our DFT code, r²SCAN single point with density of states (6 atoms, 585 k-points, 3,264-point k-mesh for the density of states): 31 s on 16 vCPUs (AMD EPYC)."]}}